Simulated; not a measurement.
{"formula": "C18H24N6NiS4", "space_group": "C2", "property": "relaxed structure and formation energy", "method": {"name": "r²SCAN+rVV10", "program": "dft", "known_error": "On molecular and organic crystals with hydrogen in our tests, none with a Hubbard U, it put 14 formation energies 0.1 eV per atom below their measured enthalpies, and made volumes 5% too small, on average. Its competing phases and elements may have used any of our builds. Put on one zero, their energies agreed within 0.13 meV per atom in nine of ten, but about one magnetic run in fifty ended in another state."}, "notes": ["The hull is built from a list of measured and predicted phases of these elements, in the same method. Most of those were relaxed by a learned potential and then loosely by DFT, which in a few left the potential's cell as it was.", "In our tests the cohesive energies of 22 transition metals missed by 0.4 eV per atom on average, and a compound carries its elements' errors in proportion.", "The formation energy leaves out zero-point energy, which matters with so much hydrogen, and in our tests those of compounds rich in N–H bonds lay 0.06 to 0.19 eV per atom below their measured enthalpies.", "The cohesive energy is relative to free atoms, and not to free molecules.", "An organic compound can lie far above the hull and still keep, since its bonds change only over high barriers.", "The groups are judged by their atoms' distances, and leave out bonds to metals.", "A label such as N1 counts that element's sites, in the structure's order.", "Our list of phases has no other structure of this formula, so none was compared."], "caution": "Some of these results are doubtful; see the notes after them.", "values": {"formation_energy_eV_per_atom": -0.036, "energy_above_hull_meV_per_atom": 217, "cohesive_energy_eV_per_atom": 4.58, "band_gap_eV": 1.56, "gap_is_direct": true, "least_direct_gap_eV": 1.56, "density_g_per_cm3": 1.61, "volume_Å3_per_atom": 9.98, "magnetic_order": "none", "covalent_groups_of_non_metals_per_formula_unit": {"C9H12N3S2": 2}, "dimensions_of_bonding": 0, "is_polar": true, "nearest_neighbours_Å": {"N–H": 1.01, "H–C": 1.08, "N–C": 1.31, "C–C": 1.37, "C–S": 1.71, "N–Ni": 1.89}, "neighbours": {"N1": "1 C at 1.31 Å, 1 N at 1.37 Å (C–N–N 116°) and 1 Ni at 1.89 Å", "N2": "1 C at 1.32 Å and 1 N at 1.37 Å (C–N–N 112°)", "N3": "1 H at 1.01 Å and 2 C at 1.34 and 1.45 Å (C–N–C 121°)", "H1, H2, H3, H4, H5, H6, H7, H8, H9, H10 and H11": "1 C at 1.08 to 1.10 Å", "H12": "1 N at 1.01 Å, facing 1 S at 2.63 Å (N–H···S 160°)", "Ni": "2 N at 1.89 Å (178° apart) and 2 S at 2.19 Å [NiN₂S₂, with angles of 85, 95, 154 and 178°]", "C1 and C6": "3 H at 1.09 Å and 1 C at 1.49 to 1.51 Å", "C2": "1 N at 1.31 Å and 2 C at 1.44 and 1.49 Å", "C3 and C5": "1 H at 1.08 Å and 2 C at 1.37 to 1.40 Å (C–C–C 112 to 113°)", "C4": "2 C at 1.39 and 1.44 Å (124° apart) and 1 S at 1.74 Å", "C7": "1 H at 1.08 Å, 1 C at 1.37 Å and 1 S at 1.71 Å (C–C–S 112°)", "C8": "2 N at 1.32 and 1.34 Å (118° apart) and 1 S at 1.74 Å", "C9": "2 H at 1.09 and 1.10 Å (106° apart), 1 N at 1.45 Å and 1 C at 1.51 Å (N–C–C 111°)", "S1": "1 C at 1.74 Å and 1 Ni at 2.19 Å (C–S–Ni 91°)", "S2": "2 C at 1.71 and 1.74 Å (92° apart)"}, "lowest_mixture_of_other_formulas": [{"formula": "(NH4)2S", "space_group": "Fm-3m", "share_of_atoms": 0.623, "formation_energy_eV_per_atom": -0.377, "structure_is_from": "OQMD"}, {"formula": "C", "share_of_atoms": 0.34}, {"formula": "NiS", "space_group": "P6_3/mmc", "share_of_atoms": 0.038, "formation_energy_eV_per_atom": -0.506}], "energy_above_that_mixture_meV_per_atom": 217}, "structure": {"cell": {"a": 16.006, "b": 4.948, "c": 14.623, "beta": 114.02}, "sites": [["N", "4c", 0.0633, 0, 0.1406], ["N", "4c", 0.1324, 0.8157, 0.1791], ["N", "4c", 0.239, 0.5794, 0.1459], ["H", "4c", 0.0015, 0.5325, 0.7884], ["H", "4c", 0.007, 0.3672, 0.3609], ["H", "4c", 0.0463, 0.392, 0.9093], ["H", "4c", 0.0908, 0.293, 0.8215], ["H", "4c", 0.0922, 0.1846, 0.5429], ["H", "4c", 0.0967, 0.8323, 0.7484], ["H", "4c", 0.1363, 0.6432, 0.6714], ["H", "4c", 0.1838, 0.5875, 0.8023], ["H", "4c", 0.2038, 0.1082, 0.699], ["H", "4c", 0.2096, 0.7987, 0.5509], ["H", "4c", 0.2116, 0.359, 0.2524], ["H", "4c", 0.24, 0.0061, 0.9059], ["Ni", "2a", 0, 0.0078, 0], ["C", "4c", 0.0285, 0.3475, 0.8307], ["C", "4c", 0.0417, 0.1302, 0.206], ["C", "4c", 0.0571, 0.2063, 0.3812], ["C", "4c", 0.0824, 0.0774, 0.3119], ["C", "4c", 0.1034, 0.1092, 0.4793], ["C", "4c", 0.1572, 0.7415, 0.7442], ["C", "4c", 0.1644, 0.9077, 0.4853], ["C", "4c", 0.1693, 0.7552, 0.1161], ["C", "4c", 0.2297, 0.9508, 0.7563], ["S", "4c", 0.1332, 0.9083, 0.9989], ["S", "4c", 0.1656, 0.8351, 0.3716]], "relaxed_in": "r²SCAN+rVV10", "before_relaxation": {"source": "a measured one from the Crystallography Open Database", "space_group": "C2", "cell": {"a": 16.027, "b": 5.081, "c": 14.69, "beta": 113.49}, "sites": [["N", "4c", 0.0621, 0, 0.1403], ["N", "4c", 0.1319, 0.8173, 0.1795], ["N", "4c", 0.238, 0.5892, 0.1447], ["H", "4c", 0.0026, 0.5014, 0.8018], ["H", "4c", 0.0161, 0.338, 0.3614], ["H", "4c", 0.0521, 0.3737, 0.9124], ["H", "4c", 0.0808, 0.2951, 0.8242], ["H", "4c", 0.0961, 0.1861, 0.5319], ["H", "4c", 0.1019, 0.8433, 0.7487], ["H", "4c", 0.1463, 0.6578, 0.6908], ["H", "4c", 0.1843, 0.6161, 0.7996], ["H", "4c", 0.2065, 0.1077, 0.7071], ["H", "4c", 0.2112, 0.8212, 0.5494], ["H", "4c", 0.2146, 0.3745, 0.2511], ["H", "4c", 0.2439, 0.0466, 0.8978], ["Ni", "2a", 0, 0.0056, 0], ["C", "4c", 0.0274, 0.3461, 0.8307], ["C", "4c", 0.0424, 0.1323, 0.206], ["C", "4c", 0.0594, 0.2138, 0.3805], ["C", "4c", 0.0836, 0.0829, 0.3119], ["C", "4c", 0.1062, 0.121, 0.4779], ["C", "4c", 0.1599, 0.7543, 0.7494], ["C", "4c", 0.1648, 0.9246, 0.485], ["C", "4c", 0.1685, 0.7626, 0.1156], ["C", "4c", 0.2309, 0.958, 0.759], ["S", "4c", 0.134, 0.9098, 0.9997], ["S", "4c", 0.1654, 0.8466, 0.371]]}}, "measured": ["Measured at 100 K: a = 16.027 Å, b = 5.081 Å, c = 14.690 Å and β = 113.49° (Lobana et al., Dalton transactions, 2011; COD 7015156). The relaxed volume is 3.6% smaller. In the measured cell, the relaxed fractional coordinates put every atom but H within 0.08 Å of its measured place, and every H within 0.27 Å. A measured place of H is often rough, above all where it was found with X-rays, which hardly see H and put it too near the atom that it is bonded to. One C atom's nearest C in the measured crystal lies at 1.35 Å, and in the relaxed one those two lie 1.37 Å apart. Either the calculation or the measurement may be at fault, since published coordinates are often much less sure than the cell."], "notes_on_the_results": {"notes": ["DFT reaches this structure both by itself and after a learned potential has taken the relaxation's first steps. No distortion of lower symmetry was looked for, except any that an order of spins or orbitals brings, so the crystal may be unstable against one.", "The strongest bonds, judged by their lengths, form separate NiC₁₈N₆H₂₄S₄ groups, and the shortest contact between those is H–H at 2.18 Å. Between atoms other than H it is C–S at 3.41 Å.", "The formation energy is relative to N₂ molecules, H₂ molecules, ferromagnetic fcc Ni, graphite and orthorhombic S₈.", "No moments survive from a start with parallel spins.", "The band gap is direct, at Γ. The valence bands are as high at the zone-boundary point k = (0, 0, 0.5), to within 0.01 eV. Here k is in the reciprocal axes of the conventional cell.", "In our tests on crystals of molecules, so narrow a gap in r²SCAN+rVV10 was typically 40 to 50% narrower than HSE06's."]}, "run_times": {"relaxation_and_ground_state": ["The learned potential PET-OMat, first guess at the structure, which DFT may not use (53 atoms): 23 s on 4 vCPUs (AMD EPYC).", "r²SCAN+rVV10 single point, 2 runs (53 atoms, 25 k-points, spin-polarised): 21 s each on 16 vCPUs (AMD EPYC).", "r²SCAN+rVV10 relaxation, 5 runs (53 atoms): from 14 s (25 k-points, 2 steps) to 53 s (25 k-points, 16 steps) on 16 vCPUs (AMD EPYC), summing to 2.4 min.", "r²SCAN+rVV10 single point with band energies, 2 runs (53 atoms, 25 k-points): 20 s (bands at 39 k-points) and 46 s (bands at 63 k-points) on 16 vCPUs (AMD EPYC).", "Together these used 68 vCPU-minutes."]}}